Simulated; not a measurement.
{"formula": "SrAgFe2Cl8", "space_group": "C2/m", "property": "refractive index and optical absorption", "method": {"name": "r²SCAN+U+rVV10 by independent particles, moved to HSE06's gap, without excitons, local fields, phonons or spin–orbit coupling", "program": "dft", "known_error": "We have no test on magnets, and in our tests on 54 other crystals with direct gaps over 1.2 eV, it missed the refractive index measured below the gap by 3% on average."}, "notes": ["In a magnet one shift for all transitions is crude, and those within an ion's own shell, which colour many such crystals, are missing.", "The onsets share the error of HSE06's gap. In our tests on 44 magnetic insulators of 3d metals, HSE06 missed the measured gap, mostly an edge of absorption, by 0.7 eV on average, and was usually too wide.", "Coordinates of k are in the reciprocal axes of the conventional cell.", "The remaining notes are on the crystal's structure and ground state.", "In our tests on five chlorides and bromides, the gap in r²SCAN with a U was up to 1.5 eV too narrow.", "r²SCAN+U+rVV10 can choose the wrong magnetic order, or give one to a crystal that really has none.", "With a U, an order of the d orbitals can distort a crystal far more than it really does."], "values": {"refractive_index_at_long_wavelengths": 1.87, "electronic_permittivity": 3.49, "refractive_index_at_589_nm": 1.87, "refractive_index_at_589_nm_by_polarisation": {"along b": 1.57, "at 46° from c": 1.78, "at 16° from a": 2.25}, "birefringence_at_long_wavelengths": 0.052, "birefringence_at_589_nm": 0.672, "abbe_number": null, "onset_of_direct_absorption_at_1_per_μm_eV": 1.8, "onset_above_band_gap_eV": 0.43, "onset_of_direct_absorption_at_10_per_μm_eV": 1.97, "direct_absorption_at_589_nm_per_μm": 3.7, "efficiency_of_an_ideal_solar_cell_0.5_μm_thick_by_direct_absorption_percent": 22.4}, "structure": {"cell": {"a": 19.36, "b": 7.481, "c": 10.397, "beta": 120.26}, "sites": [["Ag", "2a", 0, 0, 0], ["Ag", "2d", 0, 0.5, 0.5], ["Sr", "4i", 0.2405, 0, 0.2585], ["Fe", "4i", 0.123, 0, 0.7496], ["Fe", "4i", 0.3938, 0, 0.7669], ["Cl", "4i", 0.0092, 0, 0.7441], ["Cl", "4i", 0.2362, 0, 0.9677], ["Cl", "4i", 0.2686, 0, 0.5503], ["Cl", "4i", 0.496, 0, 0.2568], ["Cl", "8j", 0.1146, 0.2534, 0.1027], ["Cl", "8j", 0.1255, 0.2399, 0.6227]], "relaxed_in": "r²SCAN+U+rVV10 (U = 2.5 eV on Fe)", "starting_structure": "a calculated one from the Alexandria database"}, "ground_state": {"method": "r²SCAN+U+rVV10", "program": "dft", "energy_above_hull_meV_per_atom": 85, "magnetic_order": "antiferromagnetic"}, "notes_on_the_results": {"notes": ["Every transition is moved up by 0.54 eV, which makes the least direct gap 1.42 eV, as in HSE06. The band gap in HSE06 is 1.38 eV, and without phonons nothing is absorbed between the two.", "The transition across r²SCAN+U+rVV10's least direct gap, at the zone-boundary point k = (1, 0, 0), is forbidden or nearly so: its Kane energy 2|p|²/m is under 0.01 eV. No transition at that point up to 3.0 eV higher has a mean Kane energy of 1 eV.", "Direct absorption that is under 1 per μm, but can still matter in a thick piece, begins at the least direct gap of 1.42 eV.", "Some polarisation reaches 1 per μm at 1.50 eV, and each has done so by 2.06 eV. But they don't all reach it at once until 2.72 eV.", "Up to 8 eV, the mean ε₂, smoothed by 0.1 eV, has 6 peaks, of which the lowest in energy and the most prominent are 1.1 at 2.0 eV, 1.6 at 3.9 eV, 1.5 at 5.9 eV and 2.2 at 6.9 eV.", "Light of 589 nm lies above the direct gap, so the index there is the real part of a complex one, which we haven't tested and which can change fast with the wavelength. The mean index doesn't rise from 656 nm to 486, where it is 2.16 and 1.72, so it has no Abbe number.", "The mean indices, the absorption, its onsets and the efficiency are from n and k averaged over the three principal polarisations, whose permittivities are the eigenvalues of the complex tensor. The electronic permittivity is the mean of those eigenvalues in the static limit, and so needn't be the mean index squared. At 589 nm the three polarisations have indices of 1.57, 1.78 and 2.24, and coefficients 4πk/λ of 9.8, 0.68 and 0.45 per μm. The onsets that are given for single polarisations are for linear ones, which needn't be these. Where the polarisations differ much, a real film or powder can be far from their mean, depending on its grains' size and orientation.", "Sunlight (AM1.5G) offers 33.7 mA/cm² above the band gap of 1.38 eV, of which a film 500 nm thick on a mirror, with no reflection at its front, absorbs 22.7. With only the radiative loss of a perfect absorber with that gap, a film's efficiency would be 22.4%.", "The remaining notes are on the crystal's structure and ground state.", "The crystal's relaxation began in space group P-3m1 with 12 atoms in the primitive cell, and didn't keep that symmetry.", "Against the structure on which the magnetic orders were first compared, the lowest one's relaxation shifts atoms by up to 0.24 Å."]}, "run_times": {"this_property": ["HSE06 single point with band energies (24 atoms, 12 k-points, bands at 5 k-points, spin-polarised): 2.3 min on 32 vCPUs (Intel Xeon).", "r²SCAN+U+rVV10 single point with independent-particle optics (24 atoms, 72 k-points, 36-point k-mesh for the optics, 263 bands, k·p interpolation between the k-points, spin-polarised): 2.7 min on 16 vCPUs (Intel Xeon).", "r²SCAN+U+rVV10 single point with independent-particle optics (24 atoms, 72 k-points, 1 k-point for the optics, 67 empty bands, spin-polarised): 4.8 min on 16 vCPUs (Intel Xeon).", "Together these used 3.2 vCPU-hours."]}}